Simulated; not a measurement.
{"formula": "Y5AgGa4", "space_group": "P4/mmm", "property": "orbital make-up of the electronic states", "method": {"name": "r²SCAN, with Löwdin's projections of the states", "program": "our DFT code", "known_error": "In our tests on 61 crystals, our DFT code and VASP agreed within 0.05 eV on a centre and 1 point on a share nine times in ten, but another choice of orbitals often changes a share by 10 to 60% of itself, and typically moves a centre by 0.1 eV, or by 0.3 for an early metal's d and 0.7 for a metal's p."}, "notes": ["Our DFT code projects the states on free atoms' orbitals, made orthogonal by Löwdin's method, and our own script averages over energy, so counts and shares are approximate.", "A shell's centre is the mean energy of the middle 80% of its filled states, over all its element's atoms, and its marks are the means around their 10% and 90% points. Its count includes its share of the bonds, so a formally empty shell has one too.", "Energies are from the Fermi level, and states are counted down to −12 eV, or −17 for Y 4d, Ga 4s and Ga 4p. A shell may have gaps between its marks, so its centre is a mean and needn't be a level. Weight in a distant band can pull a mark far out, and the centre too.", "Densities of states are of both spins, and are converged to about 5%, except beside narrow peaks and in dips. Those at the Fermi level are averaged over about 0.1 eV, so beside a steep edge they take in its tail.", "The rest of the states lies in shells that aren't named, such as most elements' outer s, or in no orbital, as between the atoms. Most metals' empty p shells aren't projected on, so their neighbours' counts and shares take in part of that weight.", "The d shell of Y is wide enough to take in part of the neighbours' states, so its weight in the filled states and at the Fermi level can be too high."], "values": {"filled_shells": {"Y 4d": {"electrons_per_atom": 2.1, "centre_eV": -2.2, "lower_mark_eV": -6.2, "upper_mark_eV": -0.3}, "Ag 4d": {"electrons_per_atom": 9.7, "centre_eV": -5.17, "lower_mark_eV": -5.5, "upper_mark_eV": -4.8}, "Ga 4s": {"electrons_per_atom": 1.2, "centre_eV": -6.5, "lower_mark_eV": -7.8, "upper_mark_eV": -3.7}, "Ga 4p": {"electrons_per_atom": 2.2, "centre_eV": -2.13, "lower_mark_eV": -5.0, "upper_mark_eV": -0.7}}, "states_at_the_fermi_level_per_eV_per_atom": 0.52, "mean_states_per_eV_per_atom_in_ranges_from_the_fermi_level": {"−1.5 to 0 eV": 0.54, "−0.3 to 0 eV": 0.49, "0 to 0.3 eV": 0.54, "0 to 1.5 eV": 0.89}, "shares_at_the_fermi_level_percent": {"Y 4d": 68, "Ga 4p": 19, "Ga 4s": 3, "Ag 4d": 2, "the rest": 8}, "states_at_the_fermi_level_per_eV_per_atom_of_its_element": {"Y 4d": 0.71, "Ag 4d": 0.12, "Ga 4s": 0.038, "Ga 4p": 0.24}}, "structure": {"cell": {"a": 3.571, "c": 17.981}, "sites": [["Y", "1a", 0, 0, 0], ["Y", "2g", 0, 0, 0.198], ["Y", "2g", 0, 0, 0.3963], ["Ag", "1d", 0.5, 0.5, 0.5], ["Ga", "2h", 0.5, 0.5, 0.0986], ["Ga", "2h", 0.5, 0.5, 0.2986]], "relaxed_in": "r²SCAN", "starting_structure": "a calculated one from the Alexandria database"}, "ground_state": {"method": "r²SCAN", "program": "our DFT code", "energy_above_hull_meV_per_atom": 91, "magnetic_order": "none"}, "notes_on_the_results": {"notes": ["Within 1.5 eV of the Fermi level the density of states, per eV and atom and averaged over about 0.1 eV, is highest (1.49) at +1.10 eV. Within 1.5 eV of the Fermi level it is lowest (0.48) at −1.45 eV."]}, "run_times": {"this_property": ["Our DFT code, r²SCAN single point with density of states (10 atoms, 300 k-points, 1,296-point k-mesh for the density of states): 20 s on 16 vCPUs (AMD EPYC)."]}}